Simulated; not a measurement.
{"property": "XPS core-level shifts at a defect", "host": "orthorhombic Si₂N₂O", "formula": "Si2N2O", "space_group": "Cmc2_1", "defect": "Ge on a site of Si", "symbol": "Ge_Si(0)", "charge": 0, "series": ["Core-level shifts of the host's atoms around a guest on a site of Si in orthorhombic Si₂N₂O"], "method": "Every value is calculated by DFT, and not measured, in the plane-wave PAW program VASP 6.6.1. The cell has 160 sites, on a lattice from r²SCAN in our DFT code, with one mean-value k-point, a cutoff of 410 eV, a finer grid for the density than usual and the PAW files Ge_d_GW, N, O and Si_GW. The start is the lowest state of this charge in an earlier search of many sites, shapes and spins, in r²SCAN and HSE06. Its relaxation is in the meta-GGA r²SCAN, as a closed shell. That state's bonds, charges and core levels are used to choose at most three atoms, within 5.5 Å of the defect. On that structure, r²SCAN, the screened hybrid HSE06 and the GGA PBEsol give each one's binding energy as the difference of two total energies (ΔSCF), without and with a whole core hole. Its electron leaves the cell, the valence electrons relax, and the atoms and the other core electrons are held. The hole has no spin, and there is no spin–orbit coupling. Such an energy holds a constant of the PAW file, so only its shift is given, from a reference in the same supercell. Our own code aligns each cell with the perfect one by its far atoms' core levels, and takes out the potential of a charged defect's images, as Kumagai and Oba's point charges (Phys. Rev. B 89, 195205) in the crystal's calculated static permittivity. Bader charges are from critic2, with the smooth valence density summed in the whole density's basins, so they can differ from all-electron ones. The warm-ups start from neutral atoms' density, which in a charged cell draws a harmless warning from VASP's mixer (BRMIX).", "definitions": "A positive shift is to a higher binding energy. It's that between two peaks of one sample, with one Fermi level, in the limit of few defects. A defect that moves the Fermi level also moves all the peaks together, which isn't counted. A charged defect's own potential is counted, with no screening by free carriers or by a nearby defect of the other sign. The initial-state part is from the Kohn–Sham core level in the ground state, and the screening part is the rest, which is negative where the electrons screen the hole better than at the reference. The final state is the one that an SCF with a closed shell reached, and there are no satellites, widths or intensities. Few atoms lie beside a dilute defect, so a shift doesn't show that its peak could be seen. A small v is a vacancy.", "lab_check": "This method missed its lab check, whose mark was a mean miss of 25%. On 36 shifts of a host's atom with one or two known bonds changed, r²SCAN's mean miss was 0.63 eV, or 56% of the measured shifts' mean size (59% in HSE06 and 52% in PBEsol). Of the 34 that were measured at 0.3 eV or more, it gave 33 the right sign and 1 almost no shift, but it gave the smaller shift of Si–H in silicon the wrong sign. All are lines of O, C, Si, Ge or As, so no metal's line was checked, and none was measured at a lone defect in a bulk crystal. They are of the same bond at a surface, at an interface or in a film, where its strain, screening and charge differ. Our shift was too large in 13 of the 14 where our defect was charged (mostly O–H), and too small in 15 of the 22 where it was neutral. On 6 shifts between two forms of a guest, mostly in heavily doped or implanted samples, r²SCAN's mean miss was 2.55 eV (89%), with every sign right. Most of that miss is from two shifts in SiO₂ between forms of opposite charge, which it made about 2.5 times too large.", "known_error": "In our tests in r²SCAN, a cell about twice as large moved 35 shifts at 16 charged defects by a mean 0.02 eV (1.5% of their mean size) and at most 0.08, and 12 shifts at 6 neutral ones by a mean 0.04 eV (6%) and at most 0.15, at a deep defect in silicon. A cutoff of 600 eV with harder PAW files for the light elements moved 20 shifts by a mean 0.01 eV (0.7%). Like atoms' core levels in the perfect cells differ by up to 0.04 eV, and mostly by under 0.01, so a shift of under 0.1 eV means little. Searching 47 defects again, with three times the random moves, found a state that was over 0.1 eV lower at 5 of their 154 stable charges (3%), all in oxides.", "notes": ["Ge's own line isn't given, as this defect is the reference for Ge's other forms in this crystal."], "lines": [{"line": "N 1s", "atom": "N3", "which": "the N whose bonds the defect changes most, or one of several such, which is on or near a site of its own, 1.8 Å from the nearest part of the defect", "neighbours_in_r²SCAN": "2 Si at 1.72 Å and 1 Ge at 1.81 Å", "Bader_charge_in_r²SCAN_e": -2.09, "against": "the line of N in the perfect crystal", "shift_eV": {"r²SCAN": 0.06, "HSE06": 0.07, "PBEsol": 0.07}, "agreement_between_methods": "The three methods agree that it's within 0.1 eV of zero. They span 0.01 eV.", "parts_in_r²SCAN_eV": {"initial_state": 0.25, "screening": -0.19}, "alignment_and_images_included_in_r²SCAN_eV": -0.01, "reference_sites_in_r²SCAN": [{"neighbours": "3 Si at 1.72 to 1.73 Å", "Bader_charge_e": -2.33}]}, {"line": "O 1s", "atom": "O2", "which": "the O whose bonds the defect changes most, or one of several such, which is on or near a site of its own, 1.8 Å from the nearest part of the defect", "neighbours_in_r²SCAN": "1 Si at 1.62 Å and 1 Ge at 1.75 Å", "Bader_charge_in_r²SCAN_e": -1.48, "against": "the line of O in the perfect crystal", "shift_eV": {"r²SCAN": -0.36, "HSE06": -0.33, "PBEsol": -0.33}, "agreement_between_methods": "The three methods agree on the sign. They span 0.03 eV, or 9% of their mean size.", "parts_in_r²SCAN_eV": {"initial_state": -0.02, "screening": -0.34}, "alignment_and_images_included_in_r²SCAN_eV": -0.01, "reference_sites_in_r²SCAN": [{"neighbours": "2 Si at 1.63 Å", "Bader_charge_e": -1.65}]}], "structure_in_r²SCAN": {"shape": "One Ge lies on a 4-fold site of Si, with 1 O at 1.75 Å and 3 N at 1.81 to 1.82 Å.", "largest_force_eV_per_Å": 0.02, "triplet_above_the_closed_shell_at_this_structure_and_k_point_eV": 5.99, "nearest_and_most_shifted_atoms": {"columns": "atom, x, y and z (Å from the defect's middle), Bader charge (e), and initial-state shift (eV; N 1s, O 1s and Si 2p) from its own site in the perfect crystal, or for one of the defect's own atoms from its reference", "rows": ["Ge1 0.000 0.000 0.000 +2.29 –", "O2 1.662 0.441 0.339 -1.48 -0.02", "N3 -0.364 -0.162 -1.765 -2.09 +0.25", "N4 -1.018 1.270 0.794 -2.10 +0.20", "N5 -0.354 -1.604 0.785 -2.11 +0.21", "Si6 0.000 -1.695 -2.452 +3.16 +0.00", "Si7 -0.003 -1.689 2.456 +3.16 -0.02", "Si8 -1.315 1.089 -2.451 +3.16 -0.02", "Si9 -1.326 1.087 2.466 +3.16 -0.04", "Si10 -1.334 2.764 0.004 +3.16 -0.02", "Si11 -1.304 -2.799 0.003 +3.15 +0.00", "Si12 3.187 -0.003 0.019 +3.15 -0.13", "N13 -0.383 -0.165 3.186 -2.33 +0.05", "N14 -0.936 2.584 -1.666 -2.33 +0.06", "O15 1.569 -2.008 -2.168 -1.65 +0.04", "N16 -0.931 -2.922 -1.674 -2.33 +0.05", "N17 4.157 1.213 0.756 -2.33 -0.07"]}, "primitive_cell_Å": ["0.0000 0.0000 4.8559", "4.4423 2.7505 0.0000", "-4.4423 2.7505 0.0000"], "supercell_matrix": [[-2, 2, 1], [-2, -2, -1], [0, -2, 1]], "nearest_image_Å": 13.5}, "run_times": ["r²SCAN relaxation in VASP, with core levels and a triplet's single point (160 atoms): 2,922 s on 16 vCPUs (AMD EPYC).", "r²SCAN relaxation of the perfect cell in VASP, with core levels (160 atoms): 454 s on 16 vCPUs (Intel Xeon).", "r²SCAN single point in VASP, and its Bader charges in critic2, 2 runs (160 atoms): 451 to 700 s each on 16 vCPUs (AMD EPYC, Intel Xeon).", "r²SCAN single points without a core hole and with each, in VASP, from a semilocal warm-up, 3 runs (160 atoms): 270 to 734 s each on 16 vCPUs (AMD EPYC, Intel Xeon).", "HSE06 single point without a core hole, in VASP, from a semilocal warm-up, 2 runs (160 atoms): 758 to 911 s each on 16 vCPUs (AMD EPYC).", "HSE06 single point with a core hole, in VASP, from a semilocal warm-up, 4 runs (160 atoms): 807 to 1,065 s each on 16 vCPUs (AMD EPYC, Intel Xeon).", "PBEsol single points without a core hole and with each, in VASP, from a semilocal warm-up, 3 runs (160 atoms): 203 to 389 s each on 16 vCPUs (AMD EPYC).", "PBEsol single point without a core hole, in VASP, from a semilocal warm-up (160 atoms): 82 s on 16 vCPUs (Intel Xeon)."]}